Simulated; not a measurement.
{"formula": "Ba2ScPt4Ga3", "space_group": "P-4m2", "property": "plasma frequency and Fermi velocity", "method": {"name": "r²SCAN", "program": "The DFT code and BoltzTraP2 26.3.1", "known_error": "In our tests on 28 metals, its plasma frequencies missed the measured ones by 13% in the median and were mostly too high, most of all in the magnets Fe and FeSn, at 1.7 and 2.6 times the measured."}, "notes": ["BoltzTraP2 interpolated the bands from 594 irreducible k-points. The sums over the Fermi surface are at 300 K, without spin–orbit coupling. The plasma frequency is Drude's, unscreened. All electrons are taken to have one mean free path λ, which isn't calculated. Correlations that make electrons heavier are left out."], "structure": {"cell": {"a": 4.436, "c": 10.995}, "sites": [["Ba", "2g", 0, 0.5, 0.263], ["Sc", "1a", 0, 0, 0], ["Pt", "1c", 0.5, 0.5, 0.5], ["Pt", "1d", 0, 0, 0.5], ["Pt", "2g", 0, 0.5, 0.8615], ["Ga", "1b", 0.5, 0.5, 0], ["Ga", "2g", 0, 0.5, 0.6151]], "relaxed_in": "r²SCAN", "starting_structure": "a calculated one from the Alexandria database"}, "values": {"plasma_frequency_eV": 3.62, "rms_fermi_velocity_1e5_m_per_s": 4.36, "resistivity_times_mean_free_path_1e-16_ohm_m2": 18.0, "lowest_plasma_frequency_eV": 1.98, "highest_plasma_frequency_eV": 4.21, "resistivity_times_mean_free_path_along_best_axis_1e-16_ohm_m2": 13.7, "resistivity_times_mean_free_path_along_worst_axis_1e-16_ohm_m2": 49.5}, "ground_state": {"method": "r²SCAN", "program": "dft", "energy_above_hull_meV_per_atom": 79, "magnetic_order": "none"}, "notes_on_the_results": {"notes": ["The plasma frequency is 4.21 eV in the ab plane and 1.98 along c, with a root mean square of 3.62. On their own k-mesh, these sums have 0.57 states per eV and atom at the Fermi level.", "The resistivity times λ is 13.7 × 10⁻¹⁶ Ω m² in the ab plane and 49.5 along c, with a harmonic mean of 18.0."]}, "run_times": {"this_property": ["r²SCAN single point with band energies (10 atoms, 196 k-points, bands at 50 k-points): 26 s on 4 vCPUs (AMD EPYC).", "r²SCAN single point with band energies, 6 runs (10 atoms, 196 k-points): from 10 s (bands at 252 k-points) to 71 s (bands at 594 k-points) on 16 vCPUs (AMD EPYC), summing to 3.1 min.", "BoltzTraP2, band interpolation and Boltzmann transport, 4 runs (10 atoms, 9 bands): from 4 s (50 irreducible k-points) to 8 s (594 irreducible k-points) on 4 vCPUs (AMD EPYC), summing to 20 s.", "Together these used 53 vCPU-minutes."]}}